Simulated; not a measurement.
{"fragment": "Co(acac)2", "formula": "CoC10H14O4", "covered_by": "acac*, 3 in the cell, or 1.9 a nm²", "abbreviations": {"acac": "acetylacetonate, C5H7O2"}, "face": "CoSi(100)", "about": "Part of a network of reactions for the thermal atomic layer deposition of CoSi on itself. The slab was cut from the crystal at rev-vdW-DF2's lattice (a = 4.419 Å), and is 7.5 Å thick, with its lowest 50% of atoms held and Co and Si outermost. In rev-vdW-DF2 it had the lowest surface energy, by only 1 to 3%, of 29 endings of 6 low-index faces that aren't polar, each in its smallest cell, at chemical potentials midway between those of the film's equilibria with its two neighbouring solids. In rev-vdW-DF2's tests of this slab with Cl, CO and an adatom, a finer k-mesh than the energies' moved an energy of adsorption by up to 0.008 eV (0.5%), a wider cell (where the site was the same) by 0.005 eV (0.3%), and more held layers by 0.01 eV (0.7%), where the percentages are of those energies' mean size. The clean slab has no moment in rev-vdW-DF2, but r²SCAN+rVV10 has a magnetic state that is 20 meV an atom lower, which isn't used.", "method": "Plane-wave PAW DFT in our DFT code. rev-vdW-DF2 made the structures and vibrations, from starts that learned potentials proposed, and r²SCAN+rVV10, optB88-vdW and RPBE are single points on those structures. optB88-vdW is close kin to rev-vdW-DF2, so their agreement shows little. RPBE has no dispersion, so it binds large fragments too weakly, to the slab and to each other. A star marks what is adsorbed. Energies are electronic, with no zero-point energy unless they say so. PET-MAD ran with D3 dispersion. The slab is Co64Si64, with its lowest 64 atoms held, in a cell of 1.56 nm² by 30 Å, with a dipole correction. Its k-mesh is 2×2 shifted for structures and 2×2 shifted for energies, which are extrapolated from a Gaussian smearing of 0.2 eV. Each energy had a search for lower electronic states. rev-vdW-DF2's also tested for a magnet, and the other methods have spin only where it found one. In a bond or a structure the slab's atoms are marked (s) and the layer's (l), and z is from the slab's highest atom under the layer alone. Atoms count as bonded within 1.22 times the sum of their covalent radii plus 0.1 Å, and hollows of different stacking aren't told apart. Wavenumbers are with the slab held still, so by the reduced mass the stretch of a bond to one of its atoms is too low, by up to about half where that atom is much the lighter. The layer is held still too, so the stretch of a heavy atom's bond to one of its light atoms can be several times too low. The layer's copies are spectators, and whatever the equation names is added to them. Every structure has that same count, which stay whole on the slab but are arranged anew, and its energy is taken against the layer alone, as its own search arranged it, which needn't be the lowest way. What is added can squeeze the spectators into the rest of a small cell, which can cost more than on a wide face at this coverage. Only a metal atom that is added, bare or in a complex, may bond to spectators, and not if one of its ligands is their like. Any other bond to one counts as another species, and so as another step. Whether such a layer would form, or last at a process's temperature, isn't tested here.", "the_layer_alone_in_rev-vdW-DF2": {"copies_by_their_bonds": {"C to 1 Co (×3); O to 1 Si (×2)": 1, "C to 1 Co (×2); O to 1 Si (×2)": 1, "C to 1 Co; C to 1 Co and 1 Si; O to 1 Si (×2)": 1}}, "known_errors": ["Against 9 binding energies of H, O and small molecules on Ru, Rh and Ir, derived from measurements, the mean absolute error was 0.33 eV (29% of the mean size) in rev-vdW-DF2, 0.49 (43%) in r²SCAN+rVV10, 0.33 (29%) in optB88-vdW and 0.29 (25%) in RPBE. In rev-vdW-DF2, all of them were too strong. RPBE's error is mostly that of NH₃ and two alkanes, which it binds too weakly or not at all. In rev-vdW-DF2, 7 differences between them of over 0.2 eV (0.61 on average) were 25% off, and 100% had the right sign. So rev-vdW-DF2 missed our pass mark (0.2 eV and 25%, with differences under 50% off and 85% right in sign). Trends between faces are barely tested. No measured case had a halogen, a precursor or a large ligand, or was on Mo or a compound.", "In all 26 whole reactions that were checked against tabulated enthalpies (of metal halides, carbonyls and RuO₄), all four methods put the way from the gaseous precursor to the film too far uphill, by a mean 1.6 to 1.9 eV a molecule (47% to 57% of the mean size). Their spread doesn't show this error, and how it's shared among the steps is unknown.", "That check is of clean faces. Among spectators only two values were checked, water's binding among O on Ru and CO's barrier to burning among O on Rh (with 0.44 of a layer, against the measured 0.5), and the mean absolute error was 0.18 eV (20% of the mean size) in rev-vdW-DF2, 0.33 (37%) in r²SCAN+rVV10, 0.18 (21%) in optB88-vdW and 0.27 (30%) in RPBE. These are too few for a pass.", "A lower arrangement may exist. A fragment that is no step's reactant has seldom had such a start.", "Of 161 random states and tops on covered faces, a search twice as long from another seed found one lower by over 0.1 eV for 29 (18%), by 1.12 eV at most, and only a higher one for 25. It found one for 1 of the 2 that had none.", "In 14 random cases with no spin in the narrower cells, VASP's r²SCAN+rVV10 gave the saddles' heights over their two ends within 0.008 eV of this program's on average (1.0% of their mean size), and 0.04 eV at worst."], "search": "The learned potential PET-MAD relaxed 56 starts, and then 32 changes to the lowest. The starts brought the free molecule down onto the layer or into a hole in it, or took its poses from the clean face, so a lower form may lie behind a barrier. Another learned potential relaxed the lowest again. DFT relaxed 5 of the proposed structures.", "reaction": "Co(acac)2(g) → Co(acac)2*", "its_energy_eV": {"covered": {"rev-vdW-DF2": -1.01, "optB88-vdW": -1.31, "RPBE": 0.42, "range": "1.73 eV, 189% of their mean size (0.30 eV without RPBE)", "signs": "differ, but only by RPBE's"}, "clean": {"rev-vdW-DF2": -2.9, "optB88-vdW": -3.03, "RPBE": -0.23}}, "rise_from_the_clean_face_eV": {"rev-vdW-DF2": 1.9, "optB88-vdW": 1.72, "RPBE": 0.64, "range": "1.26 eV, 89% of their mean size (0.18 eV without RPBE)", "signs": "agree"}, "in_rev-vdW-DF2": {"bonded": "no bond to the slab", "bonded_on_the_clean_face": "Co to 1 Co and 1 Si; O to 1 Co; C to 1 Co", "bonds_to_the_slab_Å": "none, and the nearest contact is 1.93 Å", "own_bonds_Å": {"C2–C6": 1.5, "Co1–O7": 1.85, "C6–O7": 1.29, "C6–C8": 1.4, "C8–C10": 1.4, "C10–C11": 1.5, "Co1–O15": 1.84, "C10–O15": 1.29, "C16–C20": 1.5, "Co1–O21": 1.83, "C20–O21": 1.29, "C20–C22": 1.4, "C22–C24": 1.4, "C24–C25": 1.5, "Co1–O29": 1.84, "C24–O29": 1.29}, "bader_charge_e": -0.03, "bader_charges_e": {"Co1": 1.13, "C2": 0.02, "C6": 0.72, "O7": -1.09, "C8": -0.05, "C10": 0.73, "C11": 0.02, "O15": -1.08, "C16": 0.02, "C20": 0.72, "O21": -1.08, "C22": -0.05, "C24": 0.72, "C25": -0.01, "O29": -1.08}, "work_function_eV": {"the_layer_alone": 3.97, "with_it": 3.92}, "moment_of_the_cell_μB": 0.96, "wavenumbers_cm-1": "31 36 46 48 56 70 73 93 98 126 140 161 164 169 182 190 199 215 233 263 276 300 316 354 380 416 456 467 480 529 532 608 649 659 677 690 700 773 805 934 940 941 944 982 1004 1006 1012 1015 1017 1021 1043 1172 1182 1269 1277 1280 1343 1345 1347 1351 1381 1394 1407 1419 1421 1422 1425 1431 1440 1497 1509 1513 1518 2562 2940 2945 2955 2990 3001 3003 3009 3040 3045 3050 3057 3095 3108", "to_the_nearest_spectators_Å": ["H19–H(l) 2.37", "O7–H(l) 2.48", "Co1–C(l) 3.56"], "structure_Å": "Co1 0.00 0.00 5.24; C2 -0.67 -4.10 5.10; H3 -0.35 -4.94 5.73; H4 -1.77 -4.07 5.07; H5 -0.32 -4.28 4.07; C6 -0.12 -2.79 5.59; O7 -0.53 -1.75 4.95; C8 0.79 -2.76 6.65; H9 1.06 -3.70 7.14; C10 1.41 -1.58 7.09; C11 2.42 -1.60 8.20; H12 3.37 -1.20 7.84; H13 2.57 -2.61 8.60; H14 2.08 -0.94 9.01; O15 1.18 -0.42 6.58; C16 0.87 4.05 5.39; H17 0.77 4.12 6.48; H18 1.95 4.00 5.17; H19 0.44 4.94 4.91; C20 0.20 2.78 4.91; O21 0.58 1.72 5.52; C22 -0.76 2.81 3.90; H23 -1.03 3.76 3.44; C24 -1.45 1.66 3.49; C25 -2.59 1.80 2.53; H26 -2.43 1.05 1.69; H27 -3.53 1.50 3.01; H28 -2.68 2.82 2.15; O29 -1.21 0.47 3.93; H(l) 1.98 5.55 3.22; H(l) -2.27 -2.42 3.32; C(l) 2.39 0.70 2.69"}, "notes": ["Each method takes the free molecule at its own lowest spin, with 1 unpaired electron in rev-vdW-DF2, but 3 in r²SCAN+rVV10. On the surface they all began from rev-vdW-DF2's spin, so one that favours another may bind it too weakly, by up to several tenths of an eV.", "Co(acac)2* is bound differently on the clean face (Co to 1 Co and 1 Si; O to 1 Co; C to 1 Co), so the two faces' values are of unlike states."], "notes_on_the_results": {"doubts": ["Co(acac)2* has a moment, but r²SCAN+rVV10 would make the whole slab a magnet. So that method ran without spin, and its energy includes rev-vdW-DF2's change with spin, of -0.31 eV."]}, "run_times": ["a search for a fragment's layers with the learned potential PET-MAD (268 atoms): 9,609 s on 16 vCPUs (AMD EPYC).", "anneals by molecular dynamics, and relaxations with a learned potential, and not DFT (170 atoms): 120 s on one shared H100.", "relaxations with a learned potential, and not DFT, 2 runs (170 to 199 atoms): 2 to 4 s each on one shared H100.", "rev-vdW-DF2 relaxation of a slab in our DFT code, 9 runs (170 to 199 atoms): 316 to 2,907 s each on 16 vCPUs (AMD EPYC, Intel Xeon).", "rev-vdW-DF2 single point on a slab in our DFT code, with a search for lower electronic states, 7 runs (170 to 199 atoms): 96 to 2,859 s each on 16 vCPUs (AMD EPYC, Intel Xeon).", "a search for a fragment's poses with the learned potential PET-MAD (157 atoms): 4,146 s on 16 vCPUs (AMD EPYC).", "a search for a fragment's poses among spectators with the learned potential PET-MAD (199 atoms): 3,229 s on 16 vCPUs (AMD EPYC).", "r²SCAN+rVV10 single point on a slab in our DFT code, with a search for lower electronic states, 3 runs (170 to 199 atoms): 311 to 463 s each on 16 vCPUs (AMD EPYC, Intel Xeon).", "optB88-vdW single point on a slab in our DFT code, with a search for lower electronic states, 3 runs (170 to 199 atoms): 73 to 4,625 s each on 16 vCPUs (AMD EPYC, Intel Xeon).", "RPBE single point on a slab in our DFT code, with a search for lower electronic states, 3 runs (170 to 199 atoms): 242 to 2,803 s each on 16 vCPUs (AMD EPYC, Intel Xeon).", "rev-vdW-DF2 force constants of an adsorbate by finite differences in our DFT code, 5 runs (199 atoms): 2,342 to 6,401 s each on 16 vCPUs (AMD EPYC, Intel Xeon).", "rev-vdW-DF2 relaxation with a molecule's height held in our DFT code, with the learned potential PET-MAD choosing the steps (199 atoms): 3,478 s on 16 vCPUs (AMD EPYC)."]}